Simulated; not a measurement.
{"formula": "LaAu6Ga4", "space_group": "P-6m2", "property": "plasma frequency and Fermi velocity", "method": {"name": "r²SCAN", "program": "The DFT code and BoltzTraP2 26.3.1", "known_error": "In our tests on 28 metals, its plasma frequencies missed the measured ones by 13% in the median and were mostly too high, most of all in the magnets Fe and FeSn, at 1.7 and 2.6 times the measured."}, "notes": ["BoltzTraP2 interpolated the bands from 96 irreducible k-points. The sums over the Fermi surface are at 300 K, without spin–orbit coupling. The plasma frequency is Drude's, unscreened. All electrons are taken to have one mean free path λ, which isn't calculated. Correlations that make electrons heavier are left out."], "values": {"plasma_frequency_eV": 4.84, "rms_fermi_velocity_1e5_m_per_s": 6.75, "resistivity_times_mean_free_path_1e-16_ohm_m2": 15.9, "lowest_plasma_frequency_eV": 4.54, "highest_plasma_frequency_eV": 5.39, "resistivity_times_mean_free_path_along_best_axis_1e-16_ohm_m2": 12.3, "resistivity_times_mean_free_path_along_worst_axis_1e-16_ohm_m2": 18.6}, "structure": {"cell": {"a": 7.422, "c": 4.309}, "sites": [["La", "1a", 0, 0, 0], ["Au", "3j", 0.5359, 0.4641, 0], ["Au", "3k", 0.1972, 0.8028, 0.5], ["Ga", "1c", "1/3", "2/3", 0], ["Ga", "3k", 0.7998, 0.2002, 0.5]], "relaxed_in": "r²SCAN", "starting_structure": "a calculated one from the Alexandria database"}, "ground_state": {"method": "r²SCAN", "program": "dft", "energy_above_hull_meV_per_atom": 9, "magnetic_order": "none"}, "notes_on_the_results": {"notes": ["The plasma frequency is 4.54 eV in the ab plane and 5.39 along c, with a root mean square of 4.84. On their own k-mesh, these sums have 0.37 states per eV and atom at the Fermi level.", "The resistivity times λ is 18.6 × 10⁻¹⁶ Ω m² in the ab plane and 12.3 along c, with a harmonic mean of 15.9."]}, "run_times": {"this_property": ["r²SCAN single point with band energies (11 atoms, 243 k-points, bands at 48 k-points): 31 s on 4 vCPUs (AMD EPYC).", "r²SCAN single point with band energies, 2 runs (11 atoms, 243 k-points): 14 s (bands at 96 k-points) and 45 s (bands at 320 k-points) on 16 vCPUs (AMD EPYC).", "BoltzTraP2, band interpolation and Boltzmann transport, 2 runs (11 atoms): 9 s (5 bands, 48 irreducible k-points) and 10 s (6 bands, 96 irreducible k-points) on 4 vCPUs (Intel Xeon).", "Together these used 19 vCPU-minutes."]}}